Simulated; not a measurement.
{"formula": "C4H6CdO2S4", "space_group": "C2/c", "property": "relaxed structure and formation energy", "method": {"name": "r²SCAN+rVV10", "program": "dft", "known_error": "On molecular and organic crystals with hydrogen in our tests, none with a Hubbard U, it put 14 formation energies 0.1 eV per atom below their measured enthalpies, and made volumes 5% too small, on average. Its competing phases and elements may have used any of our builds. Put on one zero, their energies agreed within 0.13 meV per atom in nine of ten, but about one magnetic run in fifty ended in another state."}, "notes": ["A learned potential took the relaxation's first steps, and DFT finished it. No distortion of lower symmetry was looked for, except any that an order of spins or orbitals brings, so the crystal may be unstable against one.", "The hull is built from a list of measured and predicted phases of these elements, in the same method. Most of those were relaxed by a learned potential and then loosely by DFT, which in a few left the potential's cell as it was.", "The formation energy leaves out zero-point energy, which matters with so much hydrogen.", "An organic compound can lie far above the hull and still keep, since its bonds change only over high barriers.", "The groups are judged by their atoms' distances, and leave out bonds to metals.", "A label such as H1 counts that element's sites, in the structure's order.", "Our list of phases has no other structure of this formula, so none was compared.", "The gap in r²SCAN+rVV10 is typically 20 to 30% too narrow, by our tests."], "structure": {"cell": {"a": 18.886, "b": 3.946, "c": 12.402, "beta": 108}, "sites": [["Cd", "4c", 0.25, 0.25, 0], ["H", "8f", 0.0115, 0.1466, 0.8697], ["H", "8f", 0.0376, 0.4587, 0.1651], ["H", "8f", 0.0839, 0.1542, 0.72], ["C", "8f", 0.0422, 0.2722, 0.6486], ["C", "8f", 0.1263, 0.3636, 0.543], ["O", "8f", 0.0632, 0.23, 0.5471], ["S", "8f", 0.145, 0.288, 0.4173], ["S", "8f", 0.183, 0.4101, 0.1509]], "relaxed_in": "r²SCAN+rVV10", "before_relaxation": {"source": "a measured one from the Crystallography Open Database", "space_group": "C2/c", "cell": {"a": 19.006, "b": 3.973, "c": 12.513, "beta": 107.99}, "sites": [["Cd", "4c", 0.25, 0.25, 0], ["H", "8f", 0.0043, 0.1615, 0.8621], ["H", "8f", 0.0418, 0.4954, 0.1659], ["H", "8f", 0.081, 0.1541, 0.712], ["C", "8f", 0.0442, 0.2648, 0.6491], ["C", "8f", 0.1279, 0.3638, 0.5437], ["O", "8f", 0.0654, 0.2262, 0.5476], ["S", "8f", 0.1465, 0.294, 0.4186], ["S", "8f", 0.1842, 0.4112, 0.1505]]}}, "values": {"formation_energy_eV_per_atom": -0.278, "energy_above_hull_meV_per_atom": 229, "cohesive_energy_eV_per_atom": 4.05, "band_gap_eV": 2.57, "gap_is_direct": false, "least_direct_gap_eV": 2.58, "density_g_per_cm3": 2.47, "volume_Å3_per_atom": 12.93, "magnetic_order": "none", "covalent_groups_of_non_metals_per_formula_unit": {"C2H3OS2": 2}, "dimensions_of_bonding": 1, "is_polar": false, "nearest_neighbours_Å": {"H–C": 1.09, "C–O": 1.32, "C–S": 1.69, "Cd–S": 2.64}, "neighbours": {"Cd": "6 S (2 at 2.64, 2 at 2.66 and 2 at 2.87 Å) [CdS₆ octahedron, angles 69 to 111°]", "H1, H2 and H3": "1 C at 1.09 Å", "C1": "3 H at 1.09 Å and 1 O at 1.44 Å", "C2": "1 O at 1.32 Å and 2 S at 1.69 and 1.73 Å", "O": "2 C at 1.32 and 1.44 Å (119° apart)", "S1": "1 C at 1.73 Å and 2 Cd at 2.66 and 2.87 Å", "S2": "1 C at 1.69 Å and 1 Cd at 2.64 Å (C–S–Cd 84°)"}, "shortest_distances_of_other_pairs_Å": {"Cd–C": 2.97, "Cd–Cd": 3.95}, "lowest_mixture_of_other_formulas": [{"formula": "H2O", "space_group": "R-3", "share_of_atoms": 0.353, "formation_energy_eV_per_atom": -1.067, "structure_is_from": "the Materials Project"}, {"formula": "C", "share_of_atoms": 0.206}, {"formula": "S", "share_of_atoms": 0.176}, {"formula": "CH4", "space_group": "I-43m", "share_of_atoms": 0.147, "formation_energy_eV_per_atom": -0.258, "structure_is_from": "the Materials Project"}, {"formula": "CdS", "space_group": "P6_3mc", "share_of_atoms": 0.118, "formation_energy_eV_per_atom": -0.786, "structure_is_from": "the Materials Project"}], "energy_above_that_mixture_meV_per_atom": 229}, "measured": ["Measured at 123 K: a = 19.006 Å, b = 3.973 Å, c = 12.513 Å and β = 107.99° (Acta Crystallographica E, 2002; COD 2201300). The relaxed volume is 2.2% smaller. In the measured cell, the relaxed fractional coordinates put every atom but H within 0.05 Å of its measured place, and every H within 0.17 Å. A measured place of H is often rough, above all where it was found with X-rays, which hardly see H and put it too near the atom that it is bonded to.", "Measured: volume 13.21 Å³/atom (123 K, diffraction)."], "notes_on_the_results": {"notes": ["Through its 6 S, Cd shares edges with 2 Cd. That count leaves out C and O.", "The strongest bonds, judged by their lengths, form chains, and the shortest contact between those is H–O at 2.58 Å. Between atoms other than H it is O–O at 2.94 Å.", "The formation energy is relative to hcp Cd, H₂ molecules, graphite, O₂ molecules and orthorhombic S₈.", "The relaxed crystal is itself among the listed phases, one from the Materials Project, and the Materials Project or the COD lists a sample in its space group.", "No moments survive from a start with parallel spins.", "The band gap is indirect, from a point near k = (1, 0.21, 0) to a point near k = (1, 0.14, 0). At their nearest, the two edges' k-points lie 0.11 Å⁻¹ apart. The least direct gap lies at a point near k = (1, 0.16, 0). Here k is in the reciprocal axes of the conventional cell."]}, "run_times": {"relaxation_and_ground_state": ["The learned potential PET-MAD, first guess at the structure, which DFT may not use (34 atoms): 14 s on 4 vCPUs (AMD EPYC).", "r²SCAN+rVV10 single point (34 atoms, 24 k-points, spin-polarised): 10 s on 16 vCPUs (AMD EPYC).", "r²SCAN+rVV10 relaxation, 2 runs (34 atoms): 16 s (120 k-points, 2 steps) and 26 s (24 k-points, 11 steps) on 16 vCPUs (AMD EPYC).", "r²SCAN+rVV10 single point with band energies, 3 runs (34 atoms, 24 k-points): from 7 s (bands at 15 k-points) to 12 s (bands at 64 k-points) on 16 vCPUs (AMD EPYC), summing to 27 s.", "Together these used 22 vCPU-minutes."]}}